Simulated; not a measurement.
{"formula": "LiSrPd", "space_group": "P4/nmm", "property": "relaxed structure and formation energy", "method": {"name": "r²SCAN", "program": "dft", "known_error": "On alloys and other crystals with few anions or none in our tests, it missed measured formation enthalpies by 0.05 eV per atom and volumes by 1.5% on average. Its competing phases and elements may have used any of our builds. Put on one zero, their energies agreed within 0.13 meV per atom in nine of ten, but about one magnetic run in fifty ended in another state."}, "notes": ["A learned potential took the relaxation's first steps, and DFT finished it. No distortion of lower symmetry was looked for, except any that an order of spins or orbitals brings, so the crystal may be unstable against one.", "The hull is built from a list of measured and predicted phases of these elements, in the same method. Most of those were relaxed by a learned potential and then loosely by DFT, which in a few left the potential's cell as it was.", "In our tests the cohesive energies of 22 transition metals missed by 0.4 eV per atom on average, and a compound carries its elements' errors in proportion.", "The states at the Fermi level are averaged over about 0.1 eV.", "The formation energy is relative to bcc Li, fcc Sr (ferromagnetic in r²SCAN, unlike the real metal; the moments lower that metal by about 8 meV per Sr atom) and fcc Pd (ferromagnetic in r²SCAN, unlike the real metal; the moments lower that metal by about 10 meV per Pd atom).", "Our list of phases has no other structure of this formula, so none was compared."], "structure": {"origin_choice": 2, "cell": {"a": 4.28, "c": 7.748}, "sites": [["Li", "2a", 0.75, 0.25, 0], ["Sr", "2c", 0.25, 0.25, 0.3326], ["Pd", "2c", 0.25, 0.25, 0.7749]], "relaxed_in": "r²SCAN", "before_relaxation": {"source": "a calculated one from the Open Quantum Materials Database", "space_group": "P4/nmm", "origin_choice": 2, "cell": {"a": 4.307, "c": 7.637}, "sites": [["Li", "2a", 0.75, 0.25, 0], ["Sr", "2c", 0.25, 0.25, 0.3335], ["Pd", "2c", 0.25, 0.25, 0.7776]]}}, "values": {"formation_energy_eV_per_atom": -0.425, "energy_above_hull_meV_per_atom": 0, "cohesive_energy_eV_per_atom": 2.92, "band_gap_eV": 0.0, "states_at_fermi_level_per_eV_per_atom": 0.39, "unenhanced_sommerfeld_coefficient_mJ_per_K2_per_mol_of_atoms": 0.91, "density_g_per_cm3": 4.7, "volume_Å3_per_atom": 23.66, "magnetic_order": "none", "dimensions_of_bonding": 3, "is_polar": false, "nearest_neighbours_Å": {"Li–Pd": 2.76, "Sr–Pd": 3.14}, "neighbours": {"Li": "4 Pd at 2.76 Å, 4 Li at 3.03 Å and 4 Sr at 3.35 Å [distorted cuboctahedron]", "Sr": "5 Pd (4 at 3.14 and 1 at 3.43 Å), 4 Li at 3.35 Å and 4 Sr at 3.99 Å", "Pd": "4 Li at 2.76 Å and 5 Sr (4 at 3.14 and 1 at 3.43 Å)"}, "lowest_mixture_of_other_formulas": [{"formula": "LiSr2Pd2", "space_group": "Immm", "share_of_atoms": 0.833, "formation_energy_eV_per_atom": -0.509, "structure_is_from": "Alexandria"}, {"formula": "Li", "share_of_atoms": 0.167}], "energy_above_that_mixture_meV_per_atom": -1}, "notes_on_the_results": {"notes": ["The relaxed crystal is itself among the listed phases, one from OQMD.", "No lower state came from starting with parallel or opposed spins."]}, "run_times": {"relaxation_and_ground_state": ["The learned potential PET-MAD, first guess at the structure, which DFT may not use (6 atoms): 8 s on 4 vCPUs (AMD EPYC).", "r²SCAN single point, 11 runs: from 3 s (6 atoms, 216 k-points, light settings) to 14 s (12 atoms, 108 k-points, spin-polarised, light settings) on 4 vCPUs, summing to 84 s.", "r²SCAN single point (12 atoms, 108 k-points, spin-polarised, light settings): 11 s on 16 vCPUs (Intel Xeon).", "r²SCAN relaxation (6 atoms, 294 k-points, 6 steps): 8 s on 4 vCPUs (AMD EPYC).", "r²SCAN single point with band energies (6 atoms, 300 k-points, bands at 160 k-points): 6 s on 4 vCPUs (AMD EPYC).", "Together these used 10 vCPU-minutes."]}}